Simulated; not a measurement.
{"material": "amorphous SiO₂/largely crystalline HfO₂ with an oxide layer of 75% Sn and 25% Tm", "family": "dipole layers between amorphous silica and largely crystalline hafnia", "design": {"dopant": "Sn", "codopant": "Tm", "share": 25}, "added_cations_1e14_per_cm2": {"Sn": 5.44, "Tm": 1.81}, "method": "Learned potentials made this structure. NEP89 quenched the two films, and PET-MAD relaxed them, and then, with every mass set to 25 u, melted the middle of the stack at 5000 K, held it at 3200 K for 4.5 ps, cooled it to 1400 K in 9 ps and then to 100 K, and relaxed it. r²SCAN in our DFT code at 500 eV (PAW, Γ point, dipole correction) then relaxed it for up to 12 steps, towards 0.12 eV/Å. Atoms tagged 0 stayed where the potentials put them, and those tagged 2 moved as one body. The undoped stacks' and crystalline oxides' values were calculated beforehand in our DFT code, with the same PAW files. A threshold shift is the vacuum step of a blank, which is the same stack with a layer of HfO₂, less this stack's. The learned potential is poor for open 4f shells, so it melted Lu in place of Tm, and only the DFT relaxation tells the two apart. There Tm is trivalent, with its 4f electrons held in the core, so their levels are left out of the gap.", "check_against_measurements": "This method missed its check: for six elements, differences between mean shifts were 0.32 V off, where 0.25 was allowed and predicting no change gives 0.44. That supports a large change's direction, and not its size. The other quantities are unchecked. No measured shift was compared for Sn. No measured shift was compared for Tm.", "limits": "There is no silicon channel, gate metal or fixed charge, and the layer was put at the interface by hand. The potentials have no explicit long-range electrostatics. PET-MAD's energies favour large dipoles more than r²SCAN's do, so it probably exaggerates differences between layers. The slab's free faces can set its gap. The melt's height is fixed by an assumed volume for each oxide, which the added thickness mostly repeats.", "note": "This is one small glass. Its step scatters from glass to glass by 0.6 to 1.2 V, depending on the layer, so only the mean of many is a prediction. A state's shares are as our DFT code divides it among the atoms, and another division would give other shares.", "caution": "Some of these results are doubtful; see the notes after them.", "zero_of_the_shifts": "The blank only adds HfO₂ to HfO₂, which should shift nothing, yet its vacuum step lies 0.26 ± 0.05 V from that of the stack with no layer, for an unknown cause. So the zero of these shifts is unsure by about that much, and those from the blank were mostly more negative than the measured ones. This layer's mean shift is negative from the blank and positive from the stack with no layer, so the calculation doesn't show which way it moves a threshold.", "threshold_shift_of_all_cells_V": {"mean": -0.07, "standard_error": 0.075, "cells": 117, "mean_from_the_stack_with_no_layer": 0.19}, "r2SCAN": {"vacuum_step_hafnia_less_silica_eV": -2.947, "slab_gap_eV": 2.428, "highest_filled_state_shares": {"Si": 0.03, "O": 0.97, "Hf": 0.0, "Tm": 0.0, "Sn": 0.0}, "lowest_empty_state_shares": {"Si": 0.0, "O": 0.54, "Hf": 0.21, "Tm": 0.0, "Sn": 0.25}, "threshold_shift_V": 1.152, "largest_force_left_eV_per_angstrom": 0.158, "dopants": {"Sn": {"effective_coordination_number": 5.12, "oxygen_bond_angstrom": 2.041, "share_of_its_oxygens_on_Si": 0.34, "share_of_its_oxygens_on_Hf": 0.69}, "Tm": {"effective_coordination_number": 4.74, "oxygen_bond_angstrom": 2.178, "share_of_its_oxygens_on_Si": 1.0, "share_of_its_oxygens_on_Hf": 0.0}}, "Si_O_Si_bridges": 41, "oxygens_on_one_Si": 15, "O_O_bonds": 0}, "structure_from_the_learned_potentials": {"cell_angstrom": [10.5, 10.5, 29.0], "elements": "Si O O Si O O Si O O O O O O O O O O O Si Si O Si O O O O Si Si O O Si O O Si Si O Si O Si Si O O O O Si Si O O O O O O O Si Si O O O Si Si Si O O Si O O O Si O O O Si O O O O Hf O O O O Hf O O O O Hf O O O O O O Hf O Hf O O Hf O O O O Hf Hf Hf Hf Hf O Hf Hf Hf Hf O Hf Hf Hf O Hf O O O O Hf O Hf O O O O O O O O O O Hf O O Hf O Hf O O O Tm O Sn O Sn Sn O Sn O O O O O O Sn Tm O O Sn O O O", "tags": "00100110100011011001000010011011101100100111100001101101110010010111010111121121111211222212122221221222112121112122112211122111221212221122211211111111111111111111111", "positions_angstrom": [[9.808, 4.388, 5.948], [6.827, 3.411, 7.742], [10.256, 5.522, 9.881], [0.954, 9.727, 6.396], [6.502, 7.398, 5.4], [5.71, 5.175, 12.136], [3.042, 4.556, 9.167], [2.878, 5.903, 8.304], [8.323, 7.906, 9.688], [0.759, 0.532, 5.41], [5.803, 4.938, 5.952], [9.678, 7.114, 7.404], [3.413, 6.826, 12.358], [5.738, 1.832, 9.629], [9.866, 4.404, 7.563], [3.188, 8.299, 9.364], [9.573, 0.854, 12.776], [4.779, 7.23, 7.237], [6.358, 0.833, 6.384], [6.047, 8.946, 12.347], [8.28, 4.0, 5.554], [10.03, 7.358, 5.84], [0.396, 3.266, 5.455], [7.738, 0.859, 7.282], [3.313, 4.906, 10.769], [0.888, 8.255, 5.714], [6.811, 3.658, 6.146], [8.377, 9.362, 10.446], [4.607, 10.269, 10.867], [4.859, 0.7, 7.1], [10.476, 4.122, 9.044], [4.407, 7.033, 14.841], [3.854, 2.255, 11.448], [3.263, 0.778, 7.534], [5.846, 3.322, 9.014], [3.071, 4.766, 13.928], [3.914, 7.117, 8.58], [10.159, 9.804, 7.418], [7.118, 4.549, 11.565], [6.037, 6.415, 6.595], [4.265, 3.652, 8.561], [0.281, 6.902, 12.11], [6.682, 4.247, 10.043], [1.588, 3.792, 9.104], [4.699, 6.198, 11.317], [0.844, 1.93, 6.26], [7.196, 6.24, 7.754], [6.655, 10.052, 5.403], [10.175, 5.834, 5.274], [1.215, 1.843, 12.158], [1.203, 9.528, 12.542], [2.39, 1.992, 6.823], [9.485, 9.039, 11.551], [4.365, 1.244, 10.322], [7.415, 8.677, 5.797], [7.078, 9.722, 11.336], [9.683, 2.941, 9.853], [3.228, 1.016, 9.123], [9.21, 0.554, 7.929], [8.287, 7.394, 8.172], [0.679, 0.605, 13.055], [6.299, 2.237, 5.539], [8.869, 8.301, 5.152], [3.187, 6.358, 14.003], [10.222, 1.77, 7.46], [0.162, 4.302, 12.179], [8.357, 5.65, 11.694], [9.972, 5.628, 11.476], [7.6, 8.695, 7.439], [8.873, 0.102, 9.49], [2.43, 9.941, 7.064], [10.438, 8.394, 12.624], [5.042, 0.489, 15.098], [8.123, 5.496, 18.039], [6.274, 2.934, 16.545], [6.333, 9.028, 23.836], [4.449, 1.732, 19.875], [4.47, 8.38, 18.978], [2.835, 9.031, 23.838], [2.774, 5.877, 20.1], [9.76, 2.722, 20.222], [6.518, 4.239, 18.182], [6.222, 2.815, 19.578], [4.58, 6.626, 21.834], [1.369, 0.516, 18.141], [1.813, 7.097, 14.592], [4.578, 2.628, 23.41], [9.831, 6.589, 23.795], [1.081, 9.35, 22.025], [2.831, 3.776, 23.848], [7.755, 3.217, 12.26], [6.329, 1.335, 23.781], [6.376, 5.555, 20.15], [2.832, 10.465, 22.305], [1.074, 1.38, 21.825], [6.333, 10.466, 22.308], [4.577, 1.375, 21.824], [4.581, 0.712, 18.049], [9.833, 10.47, 22.311], [9.833, 9.033, 23.843], [9.729, 0.202, 19.936], [4.582, 9.348, 22.019], [8.082, 1.379, 21.829], [4.583, 7.882, 23.415], [0.924, 6.626, 19.584], [6.211, 9.59, 18.442], [1.079, 2.628, 23.415], [10.226, 9.538, 18.331], [6.326, 3.776, 23.838], [1.011, 2.001, 19.695], [8.14, 1.685, 19.747], [8.126, 9.165, 15.206], [8.084, 7.882, 23.415], [7.546, 0.554, 18.033], [6.33, 5.216, 22.314], [2.83, 5.217, 22.32], [0.881, 1.654, 16.331], [9.764, 0.413, 16.872], [1.082, 7.884, 23.42], [9.83, 1.337, 23.785], [3.344, 9.326, 16.454], [0.678, 3.074, 17.958], [6.436, 8.924, 16.437], [9.832, 5.219, 22.321], [8.085, 6.628, 21.833], [8.241, 6.622, 19.738], [9.776, 7.938, 19.593], [6.262, 0.235, 20.205], [8.082, 4.102, 22.028], [8.086, 9.351, 22.022], [2.847, 2.83, 19.822], [2.832, 6.589, 23.791], [9.575, 5.451, 15.533], [2.827, 1.334, 23.776], [1.081, 4.103, 22.033], [6.335, 6.586, 23.785], [4.574, 1.808, 16.296], [1.471, 8.409, 18.607], [4.577, 4.099, 22.023], [8.08, 2.63, 23.415], [9.829, 3.779, 23.847], [2.986, 9.658, 18.322], [3.016, 0.171, 20.178], [1.078, 6.63, 21.837], [1.058, 0.676, 14.599], [2.536, 3.585, 12.273], [9.546, 8.347, 16.703], [0.211, 7.004, 15.717], [4.903, 5.324, 18.002], [4.779, 8.973, 15.099], [4.603, 6.473, 19.6], [7.816, 0.524, 14.956], [9.6, 2.581, 11.8], [0.616, 6.001, 17.653], [7.145, 8.142, 19.21], [2.746, 2.342, 16.134], [8.388, 3.005, 18.03], [5.543, 7.659, 11.546], [6.916, 8.627, 13.738], [9.809, 4.408, 17.239], [3.216, 8.895, 11.361], [4.912, 6.378, 9.687], [9.755, 2.827, 15.777], [8.158, 1.732, 16.427], [9.832, 8.334, 14.143], [9.914, 5.443, 20.193], [4.625, 9.37, 13.117]]}, "structure_after_r2SCAN": {"cell_angstrom": [10.5, 10.5, 29.0], "elements": "Si O O Si O O Si O O O O O O O O O O O Si Si O Si O O O O Si Si O O Si O O Si Si O Si O Si Si O O O O Si Si O O O O O O O Si Si O O O Si Si Si O O Si O O O Si O O O Si O O O O Hf O O O O Hf O O O O Hf O O O O O O Hf O Hf O O Hf O O O O Hf Hf Hf Hf Hf O Hf Hf Hf Hf O Hf Hf Hf O Hf O O O O Hf O Hf O O O O O O O O O O Hf O O Hf O Hf O O O Tm O Sn O Sn Sn O Sn O O O O O O Sn Tm O O Sn O O O", "tags": "00100110100011011001000010011011101100100111100001101101110010010111010111121121111211222212122221221222112121112122112211122111221212221122211211111111111111111111111", "positions_angstrom": [[9.808, 4.388, 5.948], [6.827, 3.411, 7.742], [10.349, 5.577, 9.823], [0.954, 9.727, 6.396], [6.502, 7.398, 5.4], [5.786, 5.374, 12.129], [3.028, 4.546, 9.154], [2.878, 5.903, 8.304], [8.349, 7.945, 9.682], [0.759, 0.532, 5.41], [5.803, 4.938, 5.952], [9.678, 7.114, 7.404], [3.41, 6.864, 12.274], [5.758, 1.85, 9.637], [9.866, 4.404, 7.563], [3.189, 8.32, 9.325], [9.622, 1.017, 12.831], [4.779, 7.23, 7.237], [6.358, 0.833, 6.384], [5.749, 9.347, 12.03], [8.28, 4.0, 5.554], [10.03, 7.358, 5.84], [0.396, 3.266, 5.455], [7.738, 0.859, 7.282], [3.297, 4.876, 10.745], [0.888, 8.255, 5.714], [6.811, 3.658, 6.146], [8.336, 9.427, 10.385], [4.699, 10.257, 10.894], [4.859, 0.7, 7.1], [10.494, 4.147, 9.018], [4.478, 7.086, 14.738], [3.888, 2.196, 11.498], [3.263, 0.778, 7.534], [5.846, 3.344, 9.009], [3.01, 4.878, 13.909], [3.914, 7.117, 8.58], [10.159, 9.804, 7.418], [7.148, 4.666, 11.533], [6.037, 6.415, 6.595], [4.265, 3.652, 8.561], [0.312, 7.046, 11.949], [6.649, 4.278, 10.055], [1.588, 3.764, 9.063], [4.761, 6.362, 11.3], [0.844, 1.93, 6.26], [7.196, 6.24, 7.754], [6.655, 10.052, 5.403], [10.175, 5.834, 5.274], [1.171, 1.904, 11.844], [1.131, 9.634, 12.443], [2.39, 1.992, 6.823], [9.334, 9.164, 11.605], [4.404, 1.257, 10.32], [7.415, 8.677, 5.797], [7.026, 9.907, 11.148], [9.626, 3.031, 9.833], [3.267, 0.948, 9.155], [9.21, 0.554, 7.929], [8.287, 7.394, 8.172], [0.736, 0.751, 12.898], [6.299, 2.237, 5.539], [8.869, 8.301, 5.152], [3.214, 6.458, 13.928], [10.222, 1.77, 7.46], [0.182, 4.404, 12.163], [8.408, 5.744, 11.595], [10.026, 5.71, 11.397], [7.6, 8.695, 7.439], [8.933, 0.153, 9.491], [2.43, 9.941, 7.064], [10.397, 8.491, 12.52], [5.288, 0.54, 14.881], [8.438, 5.657, 17.837], [6.654, 3.074, 16.298], [6.678, 9.28, 23.602], [4.806, 1.936, 19.626], [4.739, 8.602, 18.772], [3.18, 9.283, 23.604], [3.114, 6.131, 19.854], [10.118, 2.936, 19.968], [6.831, 4.428, 17.878], [6.56, 3.025, 19.308], [4.925, 6.878, 21.599], [1.725, 0.772, 17.932], [1.884, 7.325, 14.433], [4.923, 2.88, 23.176], [10.176, 6.842, 23.56], [1.426, 9.602, 21.79], [3.176, 4.028, 23.613], [7.768, 3.351, 12.276], [6.674, 1.587, 23.546], [6.693, 5.746, 19.939], [3.177, 10.717, 22.07], [1.419, 1.632, 21.59], [6.678, 10.718, 22.073], [4.922, 1.627, 21.59], [4.935, 0.868, 17.8], [10.178, 10.722, 22.076], [10.178, 9.285, 23.608], [10.071, 0.42, 19.751], [4.928, 9.6, 21.784], [8.427, 1.631, 21.594], [4.928, 8.134, 23.18], [1.239, 6.874, 19.354], [6.526, 9.777, 18.238], [1.424, 2.88, 23.18], [10.489, 9.781, 18.114], [6.671, 4.028, 23.603], [1.393, 2.233, 19.459], [8.5, 1.903, 19.517], [8.05, 9.238, 14.917], [8.429, 8.134, 23.181], [7.983, 0.642, 17.846], [6.675, 5.468, 22.079], [3.175, 5.469, 22.086], [1.275, 1.894, 16.108], [10.185, 0.694, 16.671], [1.427, 8.136, 23.185], [10.175, 1.589, 23.551], [3.455, 9.503, 16.231], [1.048, 3.324, 17.713], [6.548, 8.996, 16.29], [10.177, 5.472, 22.087], [8.43, 6.88, 21.598], [8.552, 6.821, 19.509], [10.047, 8.155, 19.362], [6.583, 0.465, 19.98], [8.427, 4.354, 21.793], [8.431, 9.603, 21.788], [3.227, 3.07, 19.58], [3.177, 6.841, 23.556], [9.753, 5.656, 15.361], [3.172, 1.586, 23.541], [1.426, 4.355, 21.798], [6.68, 6.838, 23.551], [4.966, 1.941, 16.017], [1.732, 8.666, 18.422], [4.922, 4.351, 21.788], [8.425, 2.882, 23.18], [10.174, 4.031, 23.612], [3.274, 9.874, 18.102], [3.34, 0.426, 19.96], [1.423, 6.883, 21.602], [1.386, 0.959, 14.34], [2.545, 3.61, 12.24], [9.659, 8.607, 16.563], [0.314, 7.251, 15.598], [5.259, 5.573, 17.76], [4.852, 9.046, 14.883], [4.957, 6.698, 19.365], [8.023, 0.61, 14.88], [9.586, 2.696, 11.762], [0.868, 6.235, 17.436], [7.349, 8.29, 19.07], [3.157, 2.517, 15.946], [8.733, 3.175, 17.791], [5.425, 7.881, 11.429], [6.67, 8.993, 13.518], [10.125, 4.585, 17.005], [3.056, 8.893, 11.304], [4.917, 6.383, 9.676], [10.104, 3.031, 15.526], [8.563, 1.877, 16.214], [9.807, 8.379, 14.032], [10.251, 5.676, 19.979], [4.311, 9.474, 13.018]]}, "notes_on_the_results": {"known_limit": "Where our DFT code holds a lanthanide's 4f shell in the core, it uses pslibrary's PAW files with an added f projector. That projector was set by agreement with VASP, so a repeat in VASP isn't wholly independent. "}, "run_times": ["melt and quench of 2 cells with the learned potential PET-MAD, 64 runs (167 atoms): 2,134 to 5,450 s each on 4 vCPUs (AMD EPYC, Intel Xeon).", "r²SCAN relaxation in our DFT code, 127 runs (167 atoms): 148 to 1,973 s each on 16 vCPUs (AMD EPYC, Intel Xeon).", "HSE06 single point in our DFT code, 4 runs (167 atoms): 492 to 807 s each on 16 vCPUs (AMD EPYC)."]}